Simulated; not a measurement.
{"formula": "HfTe", "space_group": "P4/nmm", "property": "band gap", "method": {"name": "HSE06, without phonons or spin–orbit coupling", "program": "dft", "known_error": "In our tests HSE06 closed several narrow gaps, of up to 0.3 eV, and an optical one of 0.75 eV. A zero can also be false where the real crystal has a lower symmetry."}, "notes": ["The calculation keeps the crystal's symmetry, so it could miss a gap that needs orbitals or charges to order, or atoms to pair."], "caution": "The crystal's structure or ground state is in some doubt; see the notes after the results.", "values": {"band_gap_eV": 0.0, "band_gap_with_spin_orbit_eV": null}, "structure": {"origin_choice": 2, "cell": {"a": 3.707, "c": 7.201}, "sites": [["Hf", "2c", 0.25, 0.25, 0.1197], ["Te", "2c", 0.25, 0.25, 0.6987]], "relaxed_in": "r²SCAN+rVV10", "starting_structure": "a calculated one from the Alexandria database"}, "ground_state": {"method": "r²SCAN+rVV10", "program": "dft", "energy_above_hull_meV_per_atom": 12, "band_gap_eV": 0.0, "band_gap_with_spin_orbit_eV": 0.0, "magnetic_order": "none"}, "notes_on_the_results": {"notes": ["HSE06 with spin–orbit coupling wasn't run, since so plain a metal would have no gap with it either.", "The remaining notes are on the crystal's structure and ground state.", "Only estimates put some other structures of this formula higher, so one may still be lower. They rest partly on a stored DFT result in the DFT code's r²SCAN+D4, shifted by a fit to the scale of the DFT code's r²SCAN+rVV10, and partly on a structure that a learned potential relaxed, and DFT didn't."]}, "run_times": {"this_property": ["HSE06 single point with band energies (4 atoms, 144 k-points, bands at 9 k-points): 49 s on 16 vCPUs (AMD EPYC)."]}}